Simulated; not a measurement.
{"formula": "AuAsOS", "space_group": "P2_1", "property": "point defect", "of": {"defect": "N on S's site", "site": ["S", "2a", 0.2229, 0.2003, 0.8141]}, "method": {"name": "r²SCAN supercell at one k-point, searched from several starting structures in PBEsol, corrected for its size, and set against HSE06's band edges", "program": "VASP 6.6.1, with our DFT code for the band edges and the permittivity, and pydefect 0.10.1 for the correction", "known_error": "Twenty-four acceptors' levels were 0.26 eV from measured ones on average, and mostly too deep, and localised holes were up to 0.8 eV too deep; formation energies were 0.5 eV off for Schottky and Frenkel pairs, nearly all in halides, and a like calculation of neutral oxygen vacancies was 0.8 eV off."}, "notes": ["The remaining notes are on the crystal's structure and ground state.", "In our tests on compounds of Rh, Ir, Pd, Pt or Au with oxygen or a halogen, the gap in r²SCAN was typically 30 to 50% narrower than HSE06's, which may itself be too wide.", "With spin–orbit coupling a gap in r²SCAN is usually too narrow, so it needn't be nearer the real one than the gap without."], "caution": "Some of these results are doubtful; see the notes after them.", "values": {"host_band_gap_eV": 2.87, "stable_charges": [0, -1], "further_charges_may_be_stable": true, "transition_levels": [{"charges": "0/-1", "above_valence_band_eV": 1.23, "below_conduction_band_eV": 1.63, "kind": "hole localised at the defect"}], "formation_energy_with_fermi_level_at_valence_band_top_eV": {"+1": 3.12, "0": 3.02, "-1": 4.26}, "formation_energy_with_fermi_level_in_mid_gap_eV": 2.82, "growth_for_these_energies": {"favours_the_defect": "most", "chemical_potentials_from_elements_at_0_K_eV": {"N": -1.03, "S": -0.17}, "in_equilibrium_with": ["the phases into which the crystal would decompose, in its place", "N₂ gas at 1000 K and 1 bar", "solid AuS from our own calculations", "solid Au₂S from the Materials Project"]}, "unpaired_electrons": {"0": 1, "-1": 0}}, "structure": {"cell": {"a": 6.607, "b": 4.559, "c": 12.325, "beta": 98.16}, "sites": [["Au", "2a", 0.0544, 0, 0.1866], ["Au", "2a", 0.3406, 0.2102, -0.0003], ["As", "2a", 0.0335, 0.7502, 0.5926], ["As", "2a", 0.452, 0.3899, 0.7046], ["O", "2a", 0.0804, -0.077, 0.466], ["O", "2a", 0.2971, 0.6286, 0.6151], ["S", "2a", 0.2229, 0.2003, 0.8141], ["S", "2a", 0.3598, 0.2465, 0.1874]], "relaxed_in": "r²SCAN", "starting_structure": "a calculated one from the Open Quantum Materials Database"}, "ground_state": {"method": "r²SCAN", "program": "our DFT code", "energy_above_hull_meV_per_atom": 65, "magnetic_order": "none"}, "notes_on_the_results": {"notes": ["Charges from +1 to −1 were calculated, in a supercell of 64 atoms whose images lie 11.3 Å apart. There, at one mean-value k-point, away from Γ, VASP relaxed ten defect structures with PBEsol, and then, with r²SCAN, the best at each charge that the defect held. A relaxation stops, often at its first step in the second functional, once it is predicted to gain under 4 meV more in the first or 8 meV in the second, and that gain is counted. One that runs out of steps may have up to 50 meV left. The size correction (after Kumagai and Oba) uses a static permittivity of 6.1 to 8.6 by axis. Of two sites it is on the one that is lowest at a charge of −1, by 0.12 eV in PBEsol. Its other charges were started only there, and on another site its levels may differ.", "Aligned by the mean electrostatic potential, HSE06's valence-band top lies 0.32 eV below r²SCAN's, and its conduction-band bottom 0.25 eV above r²SCAN's, whose gap is 2.29 eV with the supercell's settings. These values leave out spin–orbit coupling, which narrows the ground state's gap by 0.14 eV. Unless it is said below, a deep level stays put while those edges move, so its depth changes by that edge's shift.", "At the level (0/−1) the hole is localised on a single N (one with 1 As and 2 Au neighbours). Its energy is taken from the orbital that it empties, in the distorted cell with that orbital filled, since r²SCAN would spread it out, and moves with the valence-band top from r²SCAN to HSE06. In our tests holes that spread this far over their neighbours came out 0.2 to 0.3 eV too deep in a cell of the usual size. It isn't known whether the defect can turn positive, since no starting structure put a second hole into the first one's distortion.", "At a charge of −1, it has 1 As at 1.76 Å and 2 Au at 2.02 Å, where S had 2 Au at 2.28 to 2.31 Å and 1 As at 2.33 Å, and lies 0.6 Å off the site. At a charge of 0 the defect has the localised hole. 37% of its orbital is on one N, with 26% in all on two Au and 14% on one S nearby. The N's bond to As, of 1.76 Å, lengthens by 0.04 Å, and its 2 bonds to Au, of 2.02 Å, shorten by 0.02 Å. The N moves 0.22 Å relative to those neighbours. Another bond of 2.61 Å, between one As and one S, shortens by 0.22 Å.", "At a charge of +1 it or the atoms near it can rearrange, but the best such structure that was found misses being stable by 0.09 eV where it comes nearest: it has 1 As at 1.79 Å and 2 Au at 1.99 Å, where S had 2 Au at 2.28 to 2.31 Å and 1 As at 2.33 Å, and lies 1.0 Å off the site.", "These energies put the crystal 65 meV per atom above its competing phases of other formulas, so it is taken as level with them, which narrows the chemical potentials' range or fixes them.", "The following capture's numbers are only for information, and aren't settled, since the carrier is loosely trapped, and in GaN such a one's emission came out 0.8 eV too low. At a charge of 0 the defect can capture an electron from the conduction-band bottom, which frees 1.63 eV. The atoms then move, by 4.6 amu^½ Å in mass-weighted distance, and give 0.29 eV to phonons, so the emission peaks at 1.35 eV. Of that relaxation, 0.08 eV is the correction for the cell's size, mostly for the ions' polarisation beyond it. The motion and its forces are only those within the cell. By the forces that set off that motion, the phonons' mean energy is 41 meV, and so the Huang–Rhys factor is 7.0. That makes the band 0.25 eV wide at half its height in the cold, and 0.31 eV at 300 K. The two states' parabolas cross 1.6 eV up, which is the classical barrier to capture without light. Any error in HSE06's gap passes into these energies.", "N₂ and O₂ are taken as no richer than at 1000 K and 1 bar, and all else is at 0 K. No growth is in equilibrium with so unstable a crystal. Its own atoms' chemical potentials are on average 0.07 eV higher than those that are used, and one element's may be many times that, which would shift the formation energies, but not the levels.", "Only the nearest neighbours are listed, so longer bonds may be left out. HSE06 often makes so wide a gap too narrow, by a few tenths of an eV or, in the widest, by over 2 eV, so levels may lie further from one edge or both than is given, and one just inside the true gap may be missed. The edges' error also passes into the formation energies of charged states, and of those with a shallow or localised carrier.", "The remaining notes are on the crystal's structure and ground state.", "The crystal's relaxation moved far from the starting structure."]}, "run_times": {"this_property": ["Our DFT code, r²SCAN single point (16 atoms, 32 k-points): 29 s on 4 vCPUs (Intel Xeon).", "Our DFT code, HSE06 single point with band energies (16 atoms, 32 k-points, bands at 6 k-points): 2.5 min on 16 vCPUs (AMD EPYC).", "Our DFT code, r²SCAN single point with band energies (16 atoms, 70 k-points, bands at 4 k-points): 69 s on 4 vCPUs (Intel Xeon).", "Our DFT code, r²SCAN DFPT Γ-point phonons, permittivity and Born charges with their ground state (16 atoms, 40 k-points, further k-points of its own for the field's response): 53 s on 16 vCPUs (AMD EPYC).", "pydefect, finite-size charge corrections, 15 runs: 2 to 4 s each on 4 vCPUs, summing to 42 s.", "Its runs, timed or not, include those on the perfect crystal, and any on an element, but not those behind its hull of competing phases."]}}